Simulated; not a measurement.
{"formula": "BeO", "space_group": "P6_3mc", "property": "sound speeds, the Debye temperature, and rough estimates of the thermal conductivity", "method": {"name": "Christoffel's equation for sound, starting from the crystal as relaxed in vdW-DF-cx", "program": "VASP 6.6.1", "run_in": "vdW-DF-cx", "by_quantity": ["Debye temperature, longitudinal speed of sound, transverse speed of sound: vdW-DF-cx, from the elastic constants"], "in_general": "The elastic constants, from strained cells in the ground state's own method, give the speeds and the Debye temperature. Cahill's model gives the conductivity of a glass, and Slack's formula a rough one for the crystal, with no scattering calculated and the anharmonicity guessed from Poisson's ratio. In our test on 51 measured crystals, with r²SCAN's elastic constants, Slack's was typically off by a factor of 2.6, either way. The ground state's own program gives the stresses. Our own scripts fit the elastic constants to them, and apply the published formulas."}, "values": {"longitudinal_sound_speed_of_a_polycrystal_in_km/s": 11.76, "shear_sound_speed_of_a_polycrystal_in_km/s": 7.17, "Debye_mean_of_the_sound_speeds_in_km/s": 7.91, "highest_sound_speed_in_any_direction_in_km/s": 12.49, "lowest_sound_speed_in_any_direction_in_km/s": 6.75, "acoustic_impedance_of_a_polycrystal_in_MRayl": 35.0, "Debye_temperature_from_the_elastic_constants_in_K": 1233, "least_lattice_thermal_conductivity_at_300_K_by_Cahill's_model_in_W/(m_K)": 1.95, "lattice_thermal_conductivity_at_300_K_by_Slack's_formula_in_W/(m_K)": 115.3}, "structure": {"cell": {"a": 2.706, "c": 4.395}, "sites": [["Be", "2b", "1/3", "2/3", 0], ["O", "2b", "1/3", "2/3", 0.3777]], "relaxed_in": "vdW-DF-cx", "starting_structure": "a measured one from the Crystallography Open Database"}, "notes_on_the_results": {"notes": ["Sound, from the elastic constants by VASP's vdW-DF-cx: in a polycrystal 11.76 km/s lengthwise and 7.17 in shear, from a bulk modulus of 207 GPa, a shear modulus of 153 GPa and a density of 2.98 g/cm³. Its acoustic impedance is 35.0 MRayl.", "The three waves' speeds in km/s are 11.94, 7.20 and 6.75 along a; 12.49, 6.75 and 6.75 along c. Over all directions they range from 6.75 to 12.49.", "Debye temperature: 1233 K, from a mean speed of 7.91 km/s, which is over the single crystal's directions and weights the slowest waves most.", "Cahill's model gives 1.95 W/(m K) at 300 K for the conductivity that its lattice would have as a glass, which is roughly the least that it could have.", "Slack's formula gives 120 W/(m K) at 300 K, for 4 atoms in the primitive cell and a Grüneisen parameter of 1.30, which is only guessed from Poisson's ratio, 0.20. No scattering of phonons was calculated."]}, "run_times": {"this_calculation": ["The learned potential PET-OMat, finite-difference Hessian to precondition DFT's relaxation, 4 runs (4 atoms): 9 to 10 s each on 4 vCPUs (AMD EPYC), summing to 38 s.", "VASP, vdW-DF-cx relaxation in a fixed cell for the elastic constants, 4 runs (4 atoms, 847 k-points): from 13 s (2 steps) to 47 s (3 steps) on 16 vCPUs (AMD EPYC), summing to 1.7 min.", "Together these used 29 vCPU-minutes."]}}